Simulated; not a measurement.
{"formula": "Na2Ti3Cl8", "space_group": "C2/m", "property": "band gap", "method": {"name": "HSE06, without phonons or spin–orbit coupling", "program": "dft", "known_error": "In our tests on 44 magnetic insulators of 3d metals, HSE06 missed the measured gap, mostly an edge of absorption, by 0.7 eV on average, and was usually too wide."}, "notes": ["The least direct gap is taken within one spin.", "Excitations within a partly filled d shell can absorb light far below this gap.", "Coordinates of k are in the reciprocal axes of the conventional cell.", "The remaining notes are on the crystal's structure and ground state.", "r²SCAN+U can choose the wrong magnetic order, or give one to a crystal that really has none.", "With a U, an order of the d orbitals can distort a crystal far more than it really does."], "caution": "The crystal's structure or ground state is in some doubt; see the notes after the results.", "values": {"band_gap_eV": 2.6, "gap_type": "between opposite spins", "valence_top_at": "zone-boundary point k = (1, 0, −0.5)", "conduction_bottom_at": "Γ", "least_direct_gap_eV": 2.81, "least_direct_gap_at": "Γ", "sizes_of_the_largest_moments_within_atomic_spheres_μB": {"Ti": 1.57}}, "structure": {"cell": {"a": 12.961, "b": 7.519, "c": 7.844, "beta": 123.49}, "sites": [["Na", "4i", 0.3412, 0, 0.5262], ["Ti", "2a", 0, 0, 0], ["Ti", "4e", 0.25, 0.25, 0], ["Cl", "4i", 0.0959, 0, 0.7859], ["Cl", "4i", 0.3994, 0, 0.2211], ["Cl", "8j", 0.1605, 0.2384, 0.2216]], "relaxed_in": "r²SCAN+U (U = 1.4 eV on Ti)", "starting_structure": "a measured one from the Crystallography Open Database"}, "ground_state": {"method": "r²SCAN+U", "program": "dft", "energy_above_hull_meV_per_atom": 3, "band_gap_eV": 2.08, "magnetic_order": "ferrimagnetic", "kind_of_order_is_decided_in_this_method": false}, "notes_on_the_results": {"notes": ["The valence top is in the majority spin, and the conduction bottom in the other.", "The remaining notes are on the crystal's structure and ground state.", "Its volume ends 11% larger than in the measured structure from which it began, which is beyond the usual error.", "The crystal's structure is within 0.1 Å of space group R-3m.", "The crystal's relaxation began in space group R3m with 13 atoms in the primitive cell, and didn't keep that symmetry.", "The magnetic order is undecided, since the lowest states are too close to rank with confidence."]}, "run_times": {"this_property": ["HSE06 single point with band energies (13 atoms, 3×3×3 k-mesh, bands at 5 k-points, spin-polarised): 64 s on 16 vCPUs (AMD EPYC)."]}}